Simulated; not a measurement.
{"formula": "C16H11N3", "space_group": "P-1", "property": "refractive index and optical absorption", "method": {"name": "r²SCAN+rVV10 by independent particles, moved to HSE06's gap, without excitons, local fields, phonons or spin–orbit coupling", "program": "dft", "known_error": "In our tests on three crystals of molecules or rare-gas atoms the refractive index was 6 to 9% too high, partly because their relaxed cells are denser than the measured ones."}, "notes": ["Local fields, which are strong in a molecule or a molecular ion, would lower the index most along its bonds, and can halve the birefringence.", "The onsets rest on HSE06's gap, which is too narrow in such crystals, and leave out excitons, which lower a real edge and so take back much of that error, or reverse it. In our two tests, that gap lay 0.3 and 0.4 eV above the measured edge of absorption.", "Coordinates of k are in the reciprocal axes of the conventional cell.", "The remaining notes are on the crystal's structure and ground state.", "In a crystal of molecules, the gap in r²SCAN+rVV10 was typically 35 to 45% narrower than by G₀W₀ in our tests."], "structure": {"cell": {"a": 6.925, "b": 9.443, "c": 9.881, "alpha": 112.56, "beta": 91.21, "gamma": 91.01}, "sites": [["C", "2i", -0.0018, 0.2115, 0.0227], ["C", "2i", 0.0382, 0.2966, 0.9385], ["C", "2i", 0.1074, 0.3352, 0.5734], ["C", "2i", 0.1429, 0.1852, 0.1092], ["C", "2i", 0.1428, 0.4915, 0.6411], ["C", "2i", 0.2246, 0.3561, 0.9418], ["C", "2i", 0.2271, 0.0755, 0.4604], ["C", "2i", 0.2624, 0.2353, 0.5396], ["C", "2i", 0.3058, 0.9349, 0.7389], ["C", "2i", 0.3304, 0.2438, 0.1123], ["C", "2i", 0.3324, 0.5497, 0.6742], ["C", "2i", 0.3699, 0.33, 0.0275], ["C", "2i", 0.452, 0.2934, 0.5782], ["C", "2i", 0.4827, 0.9462, 0.8143], ["C", "2i", 0.4834, 0.1997, 0.1913], ["C", "2i", 0.4869, 0.4502, 0.6441], ["H", "2i", 0.0384, 0.7109, 0.457], ["H", "2i", 0.0735, 0.6852, 0.1311], ["H", "2i", 0.0256, 0.5708, 0.6664], ["H", "2i", 0.1104, 0.1195, 0.1753], ["H", "2i", 0.146, 0.8357, 0.9784], ["H", "2i", 0.2269, 1.0239, 0.7205], ["H", "2i", 0.2568, 0.4209, 0.8748], ["H", "2i", 0.3659, 0.505, 0.3324], ["H", "2i", 0.4284, 0.7839, 0.4468], ["H", "2i", 0.4278, 0.9529, 0.1298], ["H", "2i", 0.484, 0.6273, 0.9741], ["N", "2i", 0.1981, 0.9459, 0.3933], ["N", "2i", 0.2334, 0.7927, 0.6868], ["N", "2i", 0.3626, 0.71, 0.7298]], "relaxed_in": "r²SCAN+rVV10", "starting_structure": "a measured one from the Crystallography Open Database"}, "values": {"refractive_index_at_long_wavelengths": 1.86, "electronic_permittivity": 3.45, "refractive_index_at_589_nm": 1.93, "refractive_index_at_589_nm_by_polarisation": {"at 26° from c": 1.64, "at 32° from a": 1.99, "at 28° from b": 2.14}, "birefringence_at_long_wavelengths": 0.419, "birefringence_at_589_nm": 0.499, "abbe_number": 15, "onset_of_direct_absorption_at_1_per_μm_eV": 3.94, "onset_above_band_gap_eV": 0.06, "onset_of_direct_absorption_at_10_per_μm_eV": 4.01, "direct_absorption_at_589_nm_per_μm": 0, "efficiency_of_an_ideal_solar_cell_0.5_μm_thick_by_direct_absorption_percent": 0.1}, "ground_state": {"method": "r²SCAN+rVV10", "program": "dft", "energy_above_hull_meV_per_atom": 249, "magnetic_order": "none"}, "notes_on_the_results": {"notes": ["Every transition is moved up by 0.72 eV, which makes the least direct gap 3.90 eV, as in HSE06. That is also its band gap, to within 0.02 eV.", "The transition across r²SCAN+rVV10's least direct gap, at a point near k = (0.16, 0.18, 0.07), is weak: its Kane energy 2|p|²/m is 0.01 eV, as a mean over polarisations. The first transition at that point whose mean Kane energy is 1 eV or more lies 0.20 eV higher.", "Some polarisation reaches 1 per μm at 3.93 eV, and at 4.73 eV all of them do, a spread of 0.80 eV. The first polarisation lies at 33° from a and the last at 16° from c, 56° apart.", "Up to 11 eV, the mean ε₂, smoothed by 0.1 eV, has 5 peaks, of which the lowest in energy and the most prominent are 6.7 at 4.3 eV, 5.1 at 5.1 eV, 3.2 at 6.2 eV and 2.3 at 9.1 eV.", "The remaining notes are on the crystal's structure and ground state.", "Its volume ends 9% smaller than in the measured structure from which it began. The calculation leaves out thermal and zero-point expansion."]}, "run_times": {"this_property": ["HSE06 single point with band energies (60 atoms, 12 k-points, bands at 8 k-points): 64 s on 16 vCPUs (Intel Xeon).", "r²SCAN+rVV10 single point with independent-particle optics (60 atoms, 36 k-points, 235 bands, k·p interpolation between the k-points): 78 s on 16 vCPUs (Intel Xeon).", "r²SCAN+rVV10 single point with independent-particle optics (60 atoms, 36 k-points, 1 k-point for the optics, 84 empty bands): 56 s on 16 vCPUs (Intel Xeon).", "Together these used 53 vCPU-minutes."]}}